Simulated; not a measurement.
{"formula": "Mg14CoVO16", "space_group": "P4/mmm", "property": "phonon spectrum", "method": {"name": "harmonic phonons by finite displacements in r²SCAN+U", "program": "The DFT code for the forces and phonopy 4.13 for the interpolation, with our own scripts for the force constants and sums", "known_error": "In our tests of r²SCAN on magnetic insulators, mostly with a U, the highest optical frequency at Γ, without any longitudinal shift, was typically 1% from the measured one and at worst 35% (17 crystals), and the entropy, which lacks the spins' part, up to 22% too low (4)."}, "notes": ["The force constants are from frozen waves at 6 distinct wavevectors, on a superlattice that is at least 8 Å across.", "Its magnetic state has less symmetry than its space group, as has any distortion that comes with it, which can split modes, and where it makes two kinds of one named point, the softer is listed.", "The LO–TO splitting is from Born charges and ε∞ found by perturbation theory with PBEsol+U, on the crystal as relaxed in PBEsol+U, with a U of 3.32 eV on Co and 2.4 eV on V, so the longitudinal modes and the highest frequency are less sure than the rest.", "The optical frequencies at Γ are without the shift of the longitudinal modes.", "On a superlattice under 10 Å across the displacements may be off by 5% or more, since it has few of the long waves on which they rest.", "The sums over the modes are given whether or not the crystal survives to each temperature, and leave out anharmonicity, thermal expansion and the spins' part.", "But for a few atoms, the crystal's cell is nearly 16 copies of a smaller one.", "The smaller cell's bands and phonon branches are folded into this one's zone, so a gap may be direct, or a state or mode lie at Γ, only by that folding.", "An instability between the calculated wavevectors could be missed, as could a weak one to a uniform strain.", "The Debye temperature is that of a Debye spectrum with the same mean frequency, and can lie far from the usual one, which rests on the sound waves.", "The dispersion's lines are in the reciprocal axes of the conventional cell, and run from Γ up to the wave that doubles the primitive cell. A point with * is interpolated, which is least sure for the lowest branches, and can make a real mode imaginary. At ζ = 0 the longitudinal modes have their shift for that direction. On a superlattice under 10 Å across, a low mode with * can be off by half or more, as one was in our test of HfVGe. The moments make some equivalent directions unlike. Each line is only one of those, and its indices don't say which. Only the lowest and the highest modes are listed, and … stands for the rest.", "The remaining notes are on the crystal's structure and ground state.", "In our tests on oxides, the gap in r²SCAN with a U missed measured ones by 0.5 eV on average, and was about as often too wide as too narrow.", "r²SCAN+U can choose the wrong magnetic order, or give one to a crystal that really has none."], "caution": "Some of these results are doubtful; see the notes after them.", "values": {"has_imaginary_modes": false, "highest_frequency_cm-1": 692, "optical_frequencies_at_gamma_cm-1": [173, 186, 188, 205, 213, 213, 217, 221, 229, 233, 236, 262, 264, 278, 278, 287, 287, 287, 297, 298, 303, 314, 314, 322, 322, 327, 327, 330, 330, 335, 342, 364, 364, 366, 368, 368, 370, 372, 373, 373, 377, 385, 385, 390, 393, 397, 399, 403, 410, 410, 410, 411, 412, 416, 418, 420, 421, 425, 426, 430, 435, 435, 438, 443, 443, 443, 446, 446, 454, 462, 464, 464, 472, 474, 486, 491, 491, 498, 499, 500, 501, 534, 534, 535, 546, 578, 578, 579, 598, 598, 610, 633, 636], "highest_longitudinal_frequency_at_gamma_cm-1": 686, "frequencies_at_zone_boundary_cm-1": {"X": [112, 113, 116, 116, 165, 172, 202, 213, 215, 220, 223, 226, 239, 252, 253, 256, 266, 268, 270, 285, 287, 298, 300, 304, 308, 309, 312, 314, 314, 317, 342, 342, 345, 349, 354, 358, 359, 360, 378, 384, 388, 388, 392, 393, 395, 397, 398, 400, 400, 401, 402, 402, 403, 404, 408, 413, 417, 419, 420, 420, 421, 422, 429, 430, 434, 436, 437, 441, 445, 447, 453, 456, 463, 468, 477, 478, 480, 481, 483, 510, 513, 516, 522, 526, 528, 532, 533, 544, 556, 568, 603, 606, 631, 637, 679, 682], "M": [137, 138, 143, 152, 159, 162, 168, 168, 211, 214, 244, 251, 254, 256, 256, 264, 277, 277, 284, 285, 287, 289, 291, 293, 295, 298, 298, 301, 302, 305, 307, 308, 358, 359, 369, 370, 375, 377, 380, 381, 385, 388, 388, 392, 394, 394, 400, 400, 403, 404, 406, 408, 409, 411, 412, 413, 413, 414, 418, 420, 420, 422, 423, 425, 432, 437, 437, 438, 439, 444, 446, 448, 448, 449, 482, 491, 493, 493, 494, 499, 510, 518, 518, 525, 526, 544, 544, 545, 558, 561, 567, 575, 665, 665, 680, 692], "Z": [180, 187, 212, 212, 216, 227, 228, 260, 261, 262, 262, 263, 269, 270, 271, 271, 273, 274, 275, 275, 283, 283, 305, 306, 313, 313, 321, 321, 322, 323, 329, 333, 344, 349, 350, 351, 351, 352, 354, 354, 354, 356, 359, 364, 364, 367, 367, 368, 374, 374, 380, 399, 400, 400, 405, 405, 409, 413, 414, 424, 426, 427, 427, 435, 436, 439, 446, 446, 453, 455, 457, 476, 477, 491, 492, 498, 498, 498, 503, 525, 526, 545, 550, 563, 564, 564, 571, 571, 578, 579, 588, 596, 600, 606, 616, 643], "A": [185, 194, 215, 230, 230, 232, 233, 239, 240, 241, 247, 252, 252, 252, 255, 258, 270, 276, 276, 284, 288, 288, 290, 291, 291, 293, 322, 325, 326, 326, 327, 336, 371, 378, 379, 380, 380, 380, 380, 382, 382, 384, 384, 385, 385, 385, 387, 388, 388, 388, 388, 392, 392, 400, 401, 402, 402, 402, 412, 412, 412, 413, 418, 424, 425, 426, 429, 429, 429, 437, 444, 444, 466, 466, 479, 479, 480, 486, 505, 512, 528, 528, 542, 542, 546, 549, 551, 567, 597, 600, 617, 618, 625, 625, 628, 656], "R": [186, 196, 211, 217, 225, 228, 237, 252, 252, 259, 260, 265, 266, 267, 267, 268, 269, 272, 277, 282, 284, 287, 288, 288, 291, 292, 298, 302, 332, 338, 338, 340, 345, 353, 354, 358, 358, 359, 359, 361, 362, 362, 363, 379, 385, 386, 391, 392, 392, 393, 393, 396, 397, 399, 400, 402, 403, 405, 405, 408, 412, 423, 424, 425, 434, 443, 448, 455, 458, 460, 464, 465, 471, 474, 478, 483, 484, 485, 506, 509, 514, 520, 528, 542, 572, 573, 574, 578, 583, 586, 606, 606, 608, 614, 627, 649]}, "dispersion_cm-1": {"(ζ, 0, 0)": {"ζ = 0": [0, 0, 0, 173, 186, 189, 205, 213, 213, 217, 221, 229, 233, 236, 262, 264, 278, 278, "…", 598, 610, 633, 636, 685], "ζ = 1/4*": [59, 59, 88, 158, 161, 190, 198, 215, 218, 224, 228, 228, 240, 244, 255, "…", 601, 622, 636, 658, 686], "ζ = 1/2": [112, 113, 116, 116, 165, 172, 202, 213, 215, 220, 223, 226, 239, 252, 253, "…", 606, 631, 637, 679, 682]}, "(ζ, ζ, 0)": {"ζ = 0": [0, 0, 0, 173, 186, 189, 205, 213, 213, 217, 221, 229, 233, 236, 262, 264, 278, 278, "…", 597, 597, 610, 633, 636, 686], "ζ = 1/4*": [73, 84, 129, 160, 163, 172, 181, 198, 217, 226, 228, 236, 247, 256, 260, "…", 584, 639, 653, 664, 689], "ζ = 1/2": [137, 138, 143, 152, 159, 162, 168, 168, 211, 214, 244, 251, 254, 256, 256, 265, "…", 567, 575, 665, 665, 680, 692]}, "(0, 0, ζ)": {"ζ = 0": [0, 0, 0, 173, 186, 188, 205, 213, 213, 217, 221, 229, 233, 236, 262, 264, 277, 278, "…", 598, 610, 633, 636, 682], "ζ = 1/4*": [113, 114, 167, 195, 204, 205, 222, 224, 229, 241, 243, 245, 251, 259, 267, "…", 599, 609, 630, 631, 668], "ζ = 1/2": [180, 187, 212, 212, 216, 227, 228, 260, 261, 262, 262, 263, 269, 270, 271, "…", 596, 600, 606, 616, 643]}}, "density_of_states": {"bin_width_cm-1": 40, "percent_of_modes": [0, 0, 1, 1, 3, 5, 9, 11, 6, 15, 19, 9, 5, 6, 5, 2, 2, 0]}, "mean_frequency_cm-1": 390, "mean_frequency_by_element_cm-1": {"Mg": 346, "Co": 224, "V": 294, "O": 445}, "debye_temperature_of_the_mean_frequency_K": 748, "widest_gap_cm-1": 0, "zero_point_energy_meV_per_atom": 72.5, "vibrational_free_energy_meV_per_atom": {"50 K": 73, "100 K": 72, "200 K": 68, "298 K": 57, "600 K": -13, "1000 K": -160}, "vibrational_entropy_J_per_K_mol_atoms": {"50 K": 0.2, "100 K": 1.5, "200 K": 7.6, "298 K": 14.1, "600 K": 28.9, "1000 K": 41.0}, "isochoric_heat_capacity_J_per_K_mol_atoms": {"50 K": 0.6, "100 K": 4.4, "200 K": 13.7, "298 K": 18.6, "600 K": 23.1, "1000 K": 24.2}, "isochoric_specific_heat_at_298_K_J_per_g_K": 0.841, "mean_on_site_force_constant_N_per_m": {"Mg": 187, "Co": 200, "V": 295, "O": 197}, "rms_displacement_along_one_axis_at_298_K_Å": {"Mg": 0.063, "Co": 0.06, "V": 0.053, "O": 0.063}, "rms_displacement_along_one_axis_at_0_K_Å": {"Mg": 0.047, "Co": 0.038, "V": 0.036, "O": 0.051}, "rms_displacement_by_axis_at_298_K_Å": {"Mg": {"c": 0.064, "perpendicular to c": 0.063}, "Co": {"c": 0.059, "perpendicular to c": 0.06}, "V": {"c": 0.051, "perpendicular to c": 0.053}, "O": {"c": 0.063, "perpendicular to c": 0.063}}}, "structure": {"cell": {"a": 8.435, "c": 4.219}, "sites": [["Mg", "2e", 0, 0.5, 0.5], ["Mg", "4k", 0.2494, 0.2494, 0.5], ["Mg", "4l", 0.2498, 0, 0], ["Mg", "4n", 0.249, 0.5, 0], ["Co", "1b", 0, 0, 0.5], ["V", "1d", 0.5, 0.5, 0.5], ["O", "1a", 0, 0, 0], ["O", "1c", 0.5, 0.5, 0], ["O", "2f", 0, 0.5, 0], ["O", "4j", 0.2499, 0.2499, 0], ["O", "4m", 0.2525, 0, 0.5], ["O", "4o", 0.2453, 0.5, 0.5]], "relaxed_in": "r²SCAN+U (U = 2.3 eV on Co and 1 eV on V)", "starting_structure": "a calculated one from the Materials Project"}, "ground_state": {"method": "r²SCAN+U", "program": "dft", "energy_above_hull_meV_per_atom": 35, "magnetic_order": "antiferromagnetic"}, "notes_on_the_results": {"notes": ["The zone's boundary is listed only where a wave doubles the cell. The softest mode there has 45% of its kinetic energy on Mg, 31% on O and 25% on Co. Co moves furthest.", "The spectrum has no gap wider than 6 cm⁻¹.", "The forces are those of its calculated antiferromagnetic order at 0 K.", "Its d or f orbitals are ordered, and how its modes split depends on which of their states the search found.", "The remaining notes are on the crystal's structure and ground state.", "The lowest calculated mixture of competing phases rests on the fitted energy of Co, with which that metal's compounds are usually off by 0.1 eV for each of its atoms, and seldom by over 0.3. Alloys and other metal-rich compounds of Co are left out in r²SCAN+U, and one of them might lower the mixture."]}, "run_times": {"this_property": ["r²SCAN+U single point, 249 runs (spin-polarised): from 58 s (64 atoms, 48 k-points) to 9.3 min (128 atoms, 24 k-points) on 16 vCPUs, summing to 17 h.", "PBEsol+U single point, 2 runs (64 atoms, 16 k-points, spin-polarised): 21 to 39 s each on 16 vCPUs (Intel Xeon).", "PBEsol+U search for the lowest filling of the orbitals (64 atoms, 4 k-points, spin-polarised, light settings): 2.9 min on 16 vCPUs (Intel Xeon).", "PBEsol+U relaxation, 2 runs (64 atoms, spin-polarised): 46 s (16 k-points, 5 steps) and 71 s (96 k-points, 2 steps) on 16 vCPUs (Intel Xeon).", "PBEsol+U single point with band energies, 2 runs (64 atoms, 96 k-points, spin-polarised): 59 s (bands at 47 k-points) and 98 s (bands at 37 k-points) on 16 vCPUs (Intel Xeon).", "PBEsol+U DFPT permittivity and Born charges with their ground state (64 atoms, 36 k-points, further k-points of its own for the field's response, spin-polarised): 16 min on 16 vCPUs (Intel Xeon).", "phonopy, phonon spectrum and thermal properties from given force constants (32 atoms): 10 s on 4 vCPUs (AMD EPYC).", "phonopy, phonon density of states from given force constants (32 atoms): 5 s on 4 vCPUs (AMD EPYC).", "phonopy, phonon dispersion from given force constants (32 atoms): 2 s on 4 vCPUs (AMD EPYC).", "Together these used 273 vCPU-hours."]}}